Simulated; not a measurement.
{"formula": "NiMn2Te2", "space_group": "Ibam", "property": "orbital make-up of the electronic states", "method": {"name": "r²SCAN+rVV10, with Löwdin's projections of the states", "program": "our DFT code", "known_error": "In our tests on 61 crystals, our DFT code and VASP agreed within 0.05 eV on a centre and 1 point on a share nine times in ten, but another choice of orbitals often changes a share by 10 to 60% of itself, and typically moves a centre by 0.1 eV, or by 0.3 for an early metal's d and 0.7 for a metal's p."}, "notes": ["Our DFT code projects the states on free atoms' orbitals, made orthogonal by Löwdin's method, and our own script averages over energy, so counts and shares are approximate.", "A shell's centre is the mean energy of the middle 80% of its filled states, over all its element's atoms, and its marks are the means around their 10% and 90% points. Its count includes its share of the bonds, so a formally empty shell has one too.", "Energies are from the valence-band top, and states are counted down to −12 eV, or −17 for Te 5s and Te 5p. A shell may have gaps between its marks, so its centre is a mean and needn't be a level. Weight in a distant band can pull a mark far out, and the centre too.", "The shares of the highest filled and the lowest empty state are means over any states that are degenerate with them. Those within 0.3 eV can differ, since a flatter band nearby can outweigh that state.", "The rest of the states lies in shells that aren't named, such as most elements' outer s, or in no orbital, as between the atoms. Most metals' empty p shells aren't projected on, so their neighbours' counts and shares take in part of that weight.", "These states are calculated without spin–orbit coupling, which would split Te 5p.", "The remaining notes are on the crystal's structure and ground state.", "Without a U, the gap in r²SCAN+rVV10 of a compound with moments on an open d shell can be several times too narrow.", "r²SCAN+rVV10 can choose the wrong magnetic order, or give one to a crystal that really has none."], "caution": "The crystal's structure or ground state is in some doubt; see the notes after the results.", "values": {"filled_shells": {"Ni 3d": {"electrons_per_atom": 9.0, "centre_eV": -1.93, "lower_mark_eV": -3.8, "upper_mark_eV": -0.8}, "Mn 3d": {"electrons_per_atom": 5.4, "centre_eV": -3.84, "lower_mark_eV": -5.1, "upper_mark_eV": -1.9}, "Te 5s": {"electrons_per_atom": 1.8, "centre_eV": -12.62, "lower_mark_eV": -13.3, "upper_mark_eV": -8.9}, "Te 5p": {"electrons_per_atom": 4.8, "centre_eV": -4.34, "lower_mark_eV": -6.5, "upper_mark_eV": -1.3}}, "shares_within_0.3_eV_of_the_valence_band_top_percent": {"Ni 3d": 38, "Te 5p": 38, "Mn 3d": 18, "Te 5s": 1, "the rest": 5}, "shares_within_0.3_eV_of_the_conduction_band_bottom_percent": {"Mn 3d": 62, "Ni 3d": 11, "Te 5p": 5, "Te 5s": 1, "the rest": 22}, "shares_of_the_highest_filled_state_percent": {"Te 5p": 47, "Ni 3d": 44, "Mn 3d": 7, "the rest": 1}, "shares_of_the_lowest_empty_state_percent": {"Mn 3d": 67, "Ni 3d": 12, "Te 5p": 4, "the rest": 17}}, "structure": {"cell": {"a": 6.099, "b": 11.679, "c": 5.616}, "sites": [["Ni", "4a", 0, 0, 0.25], ["Mn", "8j", 0.1913, 0.3913, 0], ["Te", "8j", 0.2417, 0.1388, 0]], "relaxed_in": "r²SCAN+rVV10", "starting_structure": "a calculated one from the Alexandria database"}, "ground_state": {"method": "r²SCAN+rVV10", "program": "our DFT code", "energy_above_hull_meV_per_atom": 94, "magnetic_order": "antiferromagnetic"}, "notes_on_the_results": {"notes": ["The remaining notes are on the crystal's structure and ground state.", "The crystal's relaxation moved far from the starting structure.", "The crystal's strongest bonds, judged by their lengths, formed layers before its relaxation, and now form a three-dimensional network."]}, "run_times": {"this_property": ["Our DFT code, r²SCAN+rVV10 single point with density of states (10 atoms, 6×6×6 k-mesh, 11×11×11 k-mesh for the density of states, spin-polarised): 87 s on 16 vCPUs (AMD EPYC)."]}}